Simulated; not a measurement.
{"formula": "SiC", "crystal": "4H-SiC", "space_group": "P6_3mc", "property": "how much a point defect lowers the lattice thermal conductivity", "of": {"defect": "Ge on C's site", "site": "2b (0.3333, 0.6667, 0.4381)", "charge": 1, "unpaired_electrons": 1, "guest's_distance_from_that_site_in_r²SCAN_Å": 0.04, "masses_amu": {"Ge": 72.6, "C": 12.0}, "1e20_per_cm3_as_percent_of_the_atoms": 0.1}, "series": ["Defects on C's site in 4H-SiC, at a charge of +1, as scatterers of heat", "Ge on C's site in 4H-SiC, at each charge, as a scatterer of heat", "Ge on C's site in different crystals, at a charge of +1, as a scatterer of heat"], "method": {"programs": "VASP 6.6.1 for the forces, phono3py 4.13 for three-phonon scattering and the Boltzmann equation, FourPhonon 1.3 for four-phonon scattering, and our own scripts for the sum over the three lowest branches, isotope scattering (by Tamura's formula), relaxations, force constants and T-matrix", "steps": ["The defect's spin and starting structure were taken from a separate search of ours in VASP, among several structures.", "It was relaxed in r²SCAN in supercells of 72 and 256 sites, and from r²SCAN's structure in HSE06 and in PBEsol in 72, each at that method's own lattice constants, in a uniform background charge, with its spin held. Since one k-point can distort a defect in the small supercell, r²SCAN relaxed it there with 3 symmetric ones, and the force that one alone then leaves was taken out of the other two methods' relaxations. Its distances and stretching constants are given for the large supercell in r²SCAN, and for the small one in the other two. ", "In each of those, force constants were calculated for the guest and its first neighbours, and for any far-moved or spin-bearing atoms and their neighbours, by moves of ±0.02 Å, with symmetry used for equivalent atoms. In r²SCAN's small supercell that was done for the nearest 17 atoms, out to about the second neighbours, and every method takes the outer ones' part from there. HSE06 and PBEsol take the change from the small supercell to the large one from r²SCAN. Further out, to about 8 Å, the change in the force constants comes from the defect's strain and the pure crystal's third-order constants.", "Each phonon's rate of scattering is the T-matrix's, which holds to all orders for one defect in an endless crystal (after Mingo and others, 2010). It's averaged over the defect's orientations, multiplied by the concentration, and added to the phonon's other rates. A rate that is given for a frequency is a weighted mean over the phonons within about 12% of it, each scaled to it as the fourth power (or within about 20% and as the square, for the pure crystal's). So near a sharp resonance it can be far from the rate at that very frequency. Mass and bonds interfere, so their separate parts don't add up to the whole. A resonance here is a frequency at which one scattering channel's phase shift rises through an odd multiple of π/2, where that channel scatters as strongly as it can. It may be sharp or very broad, and is counted only if the shift goes on by at least 0.1π before it falls back. The shifts are found with the crystal's spectrum smoothed over about 0.2% of its highest frequency, so a resonance that needs a sharper feature of that spectrum, such as a flat band's edge, isn't counted. In 200 tests on coarser grids of frequencies and wavevectors, 96% gave the same result within 3%. In the others the lowest resonance moved by up to 60%, or was found on only one grid.", "The pure crystal was relaxed in each method, at 0 K and with no thermal expansion. HSE06's was relaxed in r²SCAN with the hybrid's change in the forces and stress added, as found in a supercell of 72 atoms.", "Its harmonic force constants come from moving each atom by ±0.02 Å, in r²SCAN in a supercell of 256 atoms. HSE06's and PBEsol's are those, plus the method's own difference from r²SCAN in 72 atoms. Each supercell has one k-point, away from Γ, and a cutoff of 420 eV. The dipoles' long-range part has VASP's Born charges in PBEsol, and the electronic permittivity in r²SCAN from our DFT code. It's multiplied by 1.02 in HSE06 and 0.92 in PBEsol, as fitted to their distant force constants.", "Its third- and fourth-order constants were fitted to the forces in small, randomly shaken supercells, in r²SCAN and in PBEsol. HSE06 has no fit of its own. It takes r²SCAN's, with the third order multiplied by 1.03, the ratio of the two methods' cubic forces in one shaken supercell.", "The conductivity is the lattice's alone, with three-phonon, four-phonon and natural isotope scattering, and is a mean over directions unless one is named. Relaxation times were summed over a mesh of 3,703 wavevectors, except in the three lowest branches, which our own script summed over 6,000 distinct ones that crowd towards Γ. There the three- and four-phonon rates are interpolated, with the three-phonon ones near Γ calculated on meshes two and four times as fine. For longer waves than were calculated, both are taken to fall as the square of the frequency. What the full solution of the Boltzmann equation adds to the relaxation times' result was taken from a mesh of 1,125 wavevectors, and the tunnelling between branches was added."], "known_error": "This method missed our pass mark against measurements at 300 K. For 11 impurities that give few free carriers, r²SCAN's added thermal resistivity is typically off by a factor of 1.6, either way, where the mark was 1.5. The worst three are off by 2.5 to 3, and the conductivity itself typically by 22%. Of 21 pairs of their samples that differ clearly, 15 are in the right order. A twelfth impurity gave no result. It's much worse for dopants that give free carriers. For five in Si, 3C-SiC and GaN, the measured added resistivity is typically four times r²SCAN's, and can be far more, probably because the carriers' own scattering is left out. So these values aren't those of a crystal with that many free carriers. The change in the force constants is cut off beyond the nearest atoms, in every method alike. Against r²SCAN's own forces for a frozen sound wave, on ten dopants, that put the bonds' part of the scattering off by about 10% in the middle of the acoustic band, and by a typical factor of 1.5 (2.7 at worst) at the lowest frequencies tested, either way. Against published calculations of 12 defects, r²SCAN's added resistivity is within 40% for nine. For three shallow dopants it's about two to four times smaller than theirs, which we haven't explained."}, "results": {"r²SCAN": {"mean_conductivity_at_300_K_without_free_carriers_W_per_m_K": {"pure": 412, "1e17 per cm³": 408, "1e18 per cm³": 383, "1e19 per cm³": 286, "1e20 per cm³": 138, "1e21 per cm³": 44.8}, "defects_per_cm3_that_lower_it_by": {"a tenth": 1.6e+18, "half": 3.4e+19}, "with_1e20_defects_per_cm3": {"fall_at_300_K_percent": 66, "added_thermal_resistivity_at_300_K_m_K_per_kW": 4.8, "conductivity_at_300_K_with_part_of_the_scattering_W_per_m_K": {"the change of mass alone": 189, "the change of the bonds alone": 186}, "other_conductivities_W_per_m_K": {"across c, at 300 K": {"pure": 438, "with_defects": 138}, "along c, at 300 K": {"pure": 360, "with_defects": 139}, "at 200 K": {"pure": 898, "with_defects": 215}, "at 400 K": {"pure": 260, "with_defects": 106}, "at 600 K": {"pure": 150, "with_defects": 75.3}, "with boundaries that limit free paths to 20 nm, at 300 K": {"pure": 32.1, "with_defects": 22.5}, "with boundaries that limit free paths to 100 nm, at 300 K": {"pure": 93.8, "with_defects": 43.2}, "with boundaries that limit free paths to 1000 nm, at 300 K": {"pure": 233, "with_defects": 69.6}}, "below_which_half_of_the_heat_is_carried_by_relaxation_times_at_300_K": {"frequency_THz": {"pure": 5.1}, "free_path_nm": {"pure": 700}}, "mean_scattering_rates_of_phonons_at_300_K_per_ns": {"2 THz": {"by_the_defects": 1.2, "by_their_mass_alone": 0.38, "by_their_bonds_alone": 0.67, "in_the_pure_crystal": 1.9}, "3 THz": {"by_the_defects": 9.1, "by_their_mass_alone": 2.4, "by_their_bonds_alone": 3.6, "in_the_pure_crystal": 6.6}, "4 THz": {"by_the_defects": 77, "by_their_mass_alone": 11, "by_their_bonds_alone": 13, "in_the_pure_crystal": 6.6}, "6 THz": {"by_the_defects": 230, "by_their_mass_alone": 180, "by_their_bonds_alone": 88, "in_the_pure_crystal": 22}, "8 THz": {"by_the_defects": 170, "by_their_mass_alone": 120, "by_their_bonds_alone": 210, "in_the_pure_crystal": 30}, "12 THz": {"by_the_defects": 120, "by_their_mass_alone": 62, "by_their_bonds_alone": 98, "in_the_pure_crystal": 100}}}, "lowest_resonance": {"frequency_THz": 4.9}, "the_guest's_neighbours": [{"to": "1 Si", "distance_Å": 2.18, "stretching_constant_eV_per_Å2": 15.4}, {"to": "1 Si", "distance_Å": 2.19, "stretching_constant_eV_per_Å2": 16.7}, {"to": "1 Si", "distance_Å": 2.19, "stretching_constant_eV_per_Å2": 13.5}, {"to": "1 Si", "distance_Å": 2.23, "stretching_constant_eV_per_Å2": 10.6}], "C's_neighbours_in_the_pure_crystal": [{"to": "3 Si", "distance_Å": 1.88, "stretching_constant_eV_per_Å2": 10.3}, {"to": "1 Si", "distance_Å": 1.89, "stretching_constant_eV_per_Å2": 9.6}], "principal_stiffnesses_against_moving_that_atom_alone_eV_per_Å2": {"Ge": [18.7, 23.9, 26.5], "C in the pure crystal": [25.0, 25.5, 25.5]}}, "HSE06": {"no_result": "By the symmetry of its structure in HSE06, some of the guest's principal stiffnesses should be equal, but they came out 11% apart. So the force constants that HSE06 takes from r²SCAN don't fit that structure, and no values are given."}, "PBEsol": {"mean_conductivity_at_300_K_without_free_carriers_W_per_m_K": {"pure": 415, "1e17 per cm³": 410, "1e18 per cm³": 378, "1e19 per cm³": 277, "1e20 per cm³": 134, "1e21 per cm³": 43.7}, "defects_per_cm3_that_lower_it_by": {"a tenth": 1.2e+18, "half": 3e+19}, "with_1e20_defects_per_cm3": {"fall_at_300_K_percent": 68, "added_thermal_resistivity_at_300_K_m_K_per_kW": 5.1, "conductivity_at_300_K_with_part_of_the_scattering_W_per_m_K": {"the change of mass alone": 184, "the change of the bonds alone": 184}, "other_conductivities_W_per_m_K": {"across c, at 300 K": {"pure": 440, "with_defects": 134}, "along c, at 300 K": {"pure": 363, "with_defects": 134}, "at 200 K": {"pure": 888, "with_defects": 205}, "at 400 K": {"pure": 262, "with_defects": 103}, "at 600 K": {"pure": 151, "with_defects": 73.1}, "with boundaries that limit free paths to 20 nm, at 300 K": {"pure": 31.6, "with_defects": 22.2}, "with boundaries that limit free paths to 100 nm, at 300 K": {"pure": 92.0, "with_defects": 42.7}, "with boundaries that limit free paths to 1000 nm, at 300 K": {"pure": 230, "with_defects": 68.3}}, "below_which_half_of_the_heat_is_carried_by_relaxation_times_at_300_K": {"frequency_THz": {"pure": 4.9}, "free_path_nm": {"pure": 850}}, "mean_scattering_rates_of_phonons_at_300_K_per_ns": {"2 THz": {"by_the_defects": 1.4, "by_their_mass_alone": 0.45, "by_their_bonds_alone": 0.7, "in_the_pure_crystal": 2.2}, "3 THz": {"by_the_defects": 12, "by_their_mass_alone": 2.9, "by_their_bonds_alone": 3.8, "in_the_pure_crystal": 6.0}, "4 THz": {"by_the_defects": 160, "by_their_mass_alone": 14, "by_their_bonds_alone": 14, "in_the_pure_crystal": 5.8}, "6 THz": {"by_the_defects": 150, "by_their_mass_alone": 220, "by_their_bonds_alone": 98, "in_the_pure_crystal": 23}, "8 THz": {"by_the_defects": 160, "by_their_mass_alone": 88, "by_their_bonds_alone": 200, "in_the_pure_crystal": 35}, "12 THz": {"by_the_defects": 120, "by_their_mass_alone": 65, "by_their_bonds_alone": 95, "in_the_pure_crystal": 100}}}, "lowest_resonance": {"frequency_THz": 4.5}, "the_guest's_neighbours": [{"to": "1 Si", "distance_Å": 2.19, "stretching_constant_eV_per_Å2": 16.1}, {"to": "3 Si", "distance_Å": 2.2, "stretching_constant_eV_per_Å2": 12.9}], "C's_neighbours_in_the_pure_crystal": [{"to": "3 Si", "distance_Å": 1.88, "stretching_constant_eV_per_Å2": 10.4}, {"to": "1 Si", "distance_Å": 1.9, "stretching_constant_eV_per_Å2": 9.7}], "principal_stiffnesses_against_moving_that_atom_alone_eV_per_Å2": {"Ge": [17.7, 22.3, 24.3], "C in the pure crystal": [23.9, 24.5, 24.5]}}}, "agreement": "At 300 K, 1e20 of these defects per cm³ lower the mean conductivity by 66% in r²SCAN and 68% in PBEsol. So the methods agree closely on the added resistivity, whose largest value is 1.05 times the smallest. Beside that of the C that it replaces, the guest's mean stiffness is 9% lower in r²SCAN and 12% lower in PBEsol. In r²SCAN and PBEsol the changes of mass and of the bonds scatter about equally. The lowest resonance is at 4.9 THz in r²SCAN and 4.5 THz in PBEsol.", "structure": {"host": {"cell_in_Å": {"r²SCAN": {"a": 3.076, "c": 10.071}, "HSE06": {"a": 3.069, "c": 10.048}, "PBEsol": {"a": 3.079, "c": 10.08}}, "sites_in_r²SCAN": [["Si", "2a", 0.0, 0.0, 0.0], ["Si", "2b", 0.3333, 0.6667, 0.25], ["C", "2a", 0.0, 0.0, 0.1874], ["C", "2b", 0.3333, 0.6667, 0.4381]], "starting_structure": "a calculated one from the Alexandria database"}, "the_guest's_place_in_r²SCAN_as_fractions_of_the_cell": [0.325, 0.661, 0.435], "nearby_atoms_in_r²SCAN_in_Å_from_the_guest_with_x_along_a_and_y_in_the_plane_of_a_and_b": [["Ge", 0.0, 0.0, 0.0], ["Si", 0.05, -2.04, 0.77], ["Si", 0.01, 0.01, -2.19], ["Si", -1.74, 1.08, 0.78], ["Si", 1.8, 1.06, 0.79], ["C", -3.1, 0.03, 0.02], ["C", -1.54, -2.7, 0.02], ["C", 3.13, 0.01, 0.02], ["C", 1.6, -2.72, 0.02], ["C", 1.58, 2.72, 0.02], ["C", 0.02, -1.81, -2.58], ["C", -1.56, 0.93, -2.58], ["C", -1.56, 2.75, 0.02], ["C", 1.59, 0.92, -2.58], ["C", 0.02, -1.81, 2.62], ["C", -1.56, 0.93, 2.62], ["C", 1.58, 0.92, 2.61]]}, "notes": {"on all the methods": ["These values are for this defect alone, spread at random, with no clusters or precipitates. The higher concentrations may be far more than the crystal can dissolve.", "A charged defect comes with free carriers or with other defects that balance its charge, and their own scattering is left out, as is any heat that carriers conduct. For a shallow dopant, the free carriers can scatter more than the dopant does.", "The charge's pull on the ions is included only within the supercell. In 16 tests in r²SCAN, carrying it on to 11 Å by Coulomb's law typically raised the added resistivity by about 10% (from −4 to +21%), so it's probably a little low here, unless other charges screen that pull. The rates at the lowest frequencies typically rose by half, and at most nearly threefold, while some others fell. In 56 more tests it moved the lowest resonance by over 10% in about a tenth, and at most by a factor of two.", "Scattering by the defect's spin, or by its hopping between equivalent distortions, is left out.", "Spin–orbit coupling is left out.", "In r²SCAN, the added resistivity at 1e20 per cm³ changes by 3.7% without the finest mesh of wavevectors, by relaxation times, and by 4.4% if the second neighbours' own force constants come from the strain alone.", "The pure crystal's own force constants and scattering rates were calculated once beforehand, in 392 core-hours, which the runs below leave out.", "VASP prints its BRMIX warning once in a charged cell's first, rough run, since that starts from neutral atoms' density. That one is harmless."], "on PBEsol": ["Its highest filled level lies only 0.27 eV below the lowest empty one of that spin. The force constants are sensitive to that gap, and phonons may also scatter by exciting the electrons, which is left out."]}, "run_times": ["r²SCAN relaxation in VASP, 3 runs (72 to 256 atoms): 467 to 2,293 s each on 32 vCPUs (AMD EPYC, Intel Xeon).", "r²SCAN relaxation in VASP (72 atoms): 147 s on 16 vCPUs (AMD EPYC).", "r²SCAN force constants in VASP, 3 runs (72 atoms): 448 to 1,994 s each on 16 vCPUs (AMD EPYC, Intel Xeon).", "the change in the force constants, and the supercell's stability, 4 runs: 2 s each on 4 vCPUs (AMD EPYC, Intel Xeon).", "r²SCAN force constants in VASP, 5 runs (256 atoms): 2,711 to 3,141 s each on 32 vCPUs (AMD EPYC, Intel Xeon).", "the change in the force constants, matched between the supercells, 3 runs: 1 to 2 s each on 4 vCPUs (Intel Xeon).", "the T-matrix, and the Boltzmann equation in phono3py, 3 runs: 292 to 417 s each on 16 vCPUs (AMD EPYC, Intel Xeon).", "the scattering's phase shifts, for any resonances, 3 runs: 72 to 77 s each on 16 vCPUs (AMD EPYC, Intel Xeon).", "HSE06 relaxation in VASP, 2 runs (72 atoms): 562 to 882 s each on 16 vCPUs (AMD EPYC).", "HSE06 single point, with the orbitals' phases, in VASP (72 atoms): 238 s on 16 vCPUs (Intel Xeon).", "HSE06 force constants in VASP, 3 runs (72 atoms): 675 to 3,285 s each on 16 vCPUs (AMD EPYC, Intel Xeon).", "PBEsol relaxation in VASP (72 atoms): 193 s on 16 vCPUs (AMD EPYC).", "PBEsol force constants in VASP (72 atoms): 1,253 s on 16 vCPUs (AMD EPYC)."]}